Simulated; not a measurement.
{"formula": "Tl4MnCl6", "space_group": "P4/mnc", "property": "relaxed structure and formation energy", "method": {"name": "r²SCAN+U+rVV10 (U = 1.7 eV on Mn)", "program": "our DFT code", "known_error": "On oxides and halides with a U in our tests, it missed measured formation enthalpies by 0.03 eV per atom and volumes by 2% on average. Its competing phases and elements may have used any of our builds. Put on one zero, their energies agreed within 0.13 meV per atom in nine of ten, but about one magnetic run in fifty ended in another state."}, "notes": ["A learned potential took the relaxation's first steps, and DFT finished it. No distortion of lower symmetry was looked for, except any that an order of spins or orbitals brings, so the crystal may be unstable against one.", "The values with spin–orbit coupling rest on a further run, with no atom moved and the spins started along c. All the others leave it out. In our tests on six compounds, our DFT code and VASP differed by 0.01 eV per atom on average in the coupling's effect on the formation energy.", "The hull is built from a list of measured and predicted phases of these elements, in the same method. Most of those were relaxed by a learned potential and then loosely by DFT, which in a few left the potential's cell as it was.", "The energies of the metals with a U, and of O₂, F₂ and Cl₂, each have a shift that is fitted to measured formation enthalpies.", "A label such as Cl1 counts that element's sites, in the structure's order.", "The formation energy is relative to hcp Tl, Mn's fitted energy and Cl₂'s fitted energy.", "Our list of phases has no other structure of this formula, so none was compared.", "In our tests on five chlorides and bromides, the gap in r²SCAN with a U was up to 1.5 eV too narrow.", "With spin–orbit coupling a gap in r²SCAN+U+rVV10 is usually too narrow, so it needn't be nearer the real one than the gap without.", "r²SCAN+U+rVV10 can choose the wrong magnetic order, or give one to a crystal that really has none."], "caution": "Some of these results are doubtful; see the notes after them.", "structure": {"cell": {"a": 8.259, "c": 8.934}, "sites": [["Tl", "8g", 0.1484, 0.6484, 0.25], ["Mn", "2a", 0, 0, 0], ["Cl", "4e", 0, 0, 0.2789], ["Cl", "8h", 0.1328, 0.2871, 0]], "relaxed_in": "r²SCAN+U+rVV10 (U = 1.7 eV on Mn)", "before_relaxation": {"source": "a calculated one from the Alexandria database", "space_group": "P4/mnc", "cell": {"a": 8.561, "c": 9.174}, "sites": [["Tl", "8g", 0.1581, 0.6581, 0.25], ["Mn", "2a", 0, 0, 0], ["Cl", "4e", 0, 0, 0.2716], ["Cl", "8h", 0.1225, 0.2796, 0]]}}, "values": {"formation_energy_eV_per_atom": -1.296, "energy_above_hull_meV_per_atom": 9, "band_gap_eV": 3.03, "gap_is_direct": false, "least_direct_gap_eV": 3.22, "density_g_per_cm3": 5.91, "volume_Å3_per_atom": 27.7, "magnetic_order": "antiferromagnetic", "kind_of_order_is_decided_in_this_method": false, "net_moment_μB_per_formula_unit": 0.0, "formation_energy_with_spin_orbit_eV_per_atom": -1.232, "band_gap_with_spin_orbit_eV": 2.8, "dimensions_of_bonding": 3, "is_polar": false, "nearest_neighbours_Å": {"Mn–Cl": 2.49, "Tl–Cl": 3.09}, "neighbours": {"Tl": "6 Cl (2 at 3.09, 2 at 3.16 and 2 at 3.27 Å) and 1 Tl at 3.47 Å [2 more Cl at 3.73 Å]", "Mn": "6 Cl (2 at 2.49 and 4 at 2.61 Å) [MnCl₆ octahedron]", "Cl1": "1 Mn at 2.49 Å and 4 Tl at 3.16 Å", "Cl2": "1 Mn at 2.61 Å and 4 Tl (2 at 3.09 and 2 at 3.27 Å)"}, "shortest_distances_of_other_pairs_Å": {"Tl–Mn": 3.86}, "lowest_mixture_of_other_formulas": [{"formula": "TlCl", "space_group": "Pm-3m", "share_of_atoms": 0.545, "formation_energy_eV_per_atom": -1.158, "structure_is_from": "the Materials Project"}, {"formula": "TlMnCl3", "space_group": "Pnma", "share_of_atoms": 0.455, "formation_energy_eV_per_atom": -1.48, "structure_is_from": "the Materials Project"}], "energy_above_that_mixture_meV_per_atom": 9}, "notes_on_the_results": {"notes": ["Through its 6 Cl, Tl shares faces with 2 Mn, edges with 6 Tl, and corners with 6 Tl (Tl–Cl–Tl 166 to 171°). Through its 6 Cl, Mn shares faces with 8 Tl.", "The relaxed crystal is itself among the listed phases, one from Alexandria.", "The magnetic order is undecided, since the lowest states are too close to rank with confidence. The spins lie 7.4 Å or more apart and hardly couple, so they would be paramagnetic at all but the lowest temperatures.", "The gap depends on the order: in r²SCAN+U+rVV10 and on the same k-points, another state, with a net moment of 5.0 μB per formula unit, has a gap that is 0.05 eV narrower.", "Occupations of the d shells' natural orbitals, out of 1 for each spin, with U = 1.7 eV on Mn: Mn, majority 1.00 × 4, 0.99 and minority 0.10, 0.08, 0.02 × 3.", "The band gap is indirect, from a point near k = (0.3, 0.2, 0.5) to Γ. The least direct gap lies at Γ. Here k is in the reciprocal axes of the conventional cell."]}, "run_times": {"relaxation_and_ground_state": ["The learned potential PET-OMat, first guess at the structure, which DFT may not use (22 atoms): 13 s on 4 vCPUs (AMD EPYC).", "Our DFT code, r²SCAN+U+rVV10 single point, 3 runs (spin-polarised): from 4 s (22 atoms, 3×3×3 k-mesh, light settings) to 14 s (22 atoms, 3×3×3 k-mesh) on 16 vCPUs, summing to 27 s.", "Our DFT code, r²SCAN+U+rVV10 single point, 2 runs (22 atoms, spin-polarised, light settings): 18 s (3×3×3 k-mesh) and 20 s (16 k-points) on 4 vCPUs (Intel Xeon).", "Our DFT code, r²SCAN+U+rVV10 relaxation, 3 runs (22 atoms, spin-polarised): from 11 s (3×3×3 k-mesh, 7 steps) to 25 s (5×5×5 k-mesh, 2 steps) on 16 vCPUs (AMD EPYC), summing to 50 s.", "Our DFT code, r²SCAN+U+rVV10 single point with band energies, 3 runs (22 atoms, spin-polarised): from 19 s (3×3×3 k-mesh, bands at 11 k-points) to 55 s (5×5×5 k-mesh, bands at 59 k-points) on 16 vCPUs, summing to 2.0 min.", "Our DFT code, r²SCAN+U+rVV10+SOC single point with band energies, 2 runs (22 atoms, 3×3×3 k-mesh): 22 s (with a search for the band edges over many further k-points) and 45 s (bands at 11 k-points) on 16 vCPUs.", "Together these used 74 vCPU-minutes."]}}